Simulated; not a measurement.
{"formula": "Fe2V3Sb(PO4)6", "space_group": "P1", "property": "band gap", "method": {"name": "HSE06, without phonons or spin–orbit coupling, but for the values that name the coupling", "program": "dft", "known_error": "In our tests on 44 magnetic insulators of 3d metals, HSE06 missed the measured gap, mostly an edge of absorption, by 0.7 eV on average, and was usually too wide."}, "notes": ["The least direct gap is taken within one spin.", "Excitations within a partly filled d shell can absorb light far below this gap.", "That is with the moments along c, and is only an estimate, since a magnet's band edges may be other states in the two methods.", "Coordinates of k are in the reciprocal axes of the conventional cell.", "The remaining notes are on the crystal's structure and ground state.", "r²SCAN+U can choose the wrong magnetic order, or give one to a crystal that really has none.", "With a U, an order of the d orbitals can distort a crystal far more than it really does."], "caution": "The crystal's structure or ground state is in some doubt; see the notes after the results.", "structure": {"cell": {"a": 8.454, "b": 8.574, "c": 8.583, "alpha": 119.86, "beta": 119.5, "gamma": 90.09}, "sites": [["Fe", "1a", 0, 0, 0], ["Fe", "1a", 0.4958, 0.5071, 0.0103], ["V", "1a", 0.1444, 0.8586, 0.7174], ["V", "1a", 0.3573, 0.6413, 0.2842], ["V", "1a", 0.8583, 0.1419, 0.281], ["Sb", "1a", 0.6437, 0.3573, 0.7144], ["P", "1a", 0.047, 0.5431, 0.7881], ["P", "1a", 0.2481, 0.0388, 0.4968], ["P", "1a", 0.4549, 0.2468, 0.2043], ["P", "1a", 0.5461, 0.7521, 0.7893], ["P", "1a", 0.7555, 0.9563, 0.5003], ["P", "1a", 0.9592, 0.4594, 0.2095], ["O", "1a", 0.0599, 0.739, 0.8265], ["O", "1a", 0.0922, 0.0639, 0.3249], ["O", "1a", 0.1094, 0.4955, 0.1735], ["O", "1a", 0.1942, 0.0109, 0.6267], ["O", "1a", 0.2405, 0.555, 0.9643], ["O", "1a", 0.2568, 0.0919, 0.0368], ["O", "1a", 0.317, 0.8878, 0.3842], ["O", "1a", 0.3896, 0.811, 0.8192], ["O", "1a", 0.4153, 0.2413, 0.6797], ["O", "1a", 0.4469, 0.4138, 0.1811], ["O", "1a", 0.4944, 0.3113, 0.4289], ["O", "1a", 0.5051, 0.6824, 0.5707], ["O", "1a", 0.5609, 0.5842, 0.8242], ["O", "1a", 0.5895, 0.7656, 0.3239], ["O", "1a", 0.6103, 0.1782, 0.1812], ["O", "1a", 0.6906, 0.1168, 0.6251], ["O", "1a", 0.7457, 0.9066, 0.9669], ["O", "1a", 0.7544, 0.4394, 0.0223], ["O", "1a", 0.8175, 0.0027, 0.3881], ["O", "1a", 0.8876, 0.5099, 0.8225], ["O", "1a", 0.913, 0.9421, 0.6812], ["O", "1a", 0.9376, 0.2627, 0.1703], ["O", "1a", 0.9885, 0.617, 0.4178], ["O", "1a", 0.9965, 0.3867, 0.5687]], "relaxed_in": "r²SCAN+U (U = 2.5 eV on Fe and 1 eV on V)", "starting_structure": "a calculated one from the Materials Project"}, "values": {"band_gap_eV": 3.04, "gap_type": "indirect, but nearly direct", "valence_top_at": "zone-boundary point k = (0, 0.5, −0.5)", "conduction_bottom_at": "zone-boundary point k = (0.5, −0.5, 0)", "least_direct_gap_eV": 3.05, "least_direct_gap_at": "zone-boundary point k = (0.5, −0.5, 0)", "band_gap_with_spin_orbit_eV": 3.04, "sizes_of_the_largest_moments_within_atomic_spheres_μB": {"Fe": 3.52, "V": 1.53}}, "ground_state": {"method": "r²SCAN+U", "program": "dft", "energy_above_hull_meV_per_atom": 31, "band_gap_eV": 1.59, "band_gap_with_spin_orbit_eV": 1.59, "magnetic_order": "ferrimagnetic", "kind_of_order_is_decided_in_this_method": false}, "notes_on_the_results": {"notes": ["Both edges belong to the majority spin.", "Spin–orbit coupling doesn't change the gap in r²SCAN+U on this structure, and so is taken not to change HSE06's.", "The remaining notes are on the crystal's structure and ground state.", "The crystal's relaxation began in space group R3 with 36 atoms in the primitive cell, and didn't keep that symmetry.", "The magnetic order is undecided, since the lowest states are too close to rank with confidence."]}, "run_times": {"this_property": ["HSE06 single point with band energies (36 atoms, 3×3×3 k-mesh, bands at 7 k-points, spin-polarised): 3.0 min on 32 vCPUs (AMD EPYC)."]}}